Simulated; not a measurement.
{"formula": "La2Pt4ZnSn3", "space_group": "P-4m2", "property": "relaxed structure and formation energy", "method": {"name": "r²SCAN", "program": "our DFT code", "known_error": "On alloys and other crystals with few anions or none in our tests, it missed measured formation enthalpies by 0.05 eV per atom and volumes by 1.5% on average. Its competing phases and elements may have used any of our builds. Put on one zero, their energies agreed within 0.13 meV per atom in nine of ten, but about one magnetic run in fifty ended in another state."}, "notes": ["A learned potential took the relaxation's first steps, and DFT finished it. No distortion of lower symmetry was looked for, except any that an order of spins or orbitals brings, so the crystal may be unstable against one.", "The values with spin–orbit coupling rest on a further run, with no atom moved. All the others leave it out. In our tests on six compounds, our DFT code and VASP differed by 0.01 eV per atom on average in the coupling's effect on the formation energy.", "The hull is built from a list of measured and predicted phases of these elements, in the same method. Most of those were relaxed by a learned potential and then loosely by DFT, which in a few left the potential's cell as it was.", "In our tests the cohesive energies of 22 transition metals missed by 0.4 eV per atom on average, and a compound carries its elements' errors in proportion.", "The states at the Fermi level are averaged over about 0.1 eV.", "A label such as Pt1 counts that element's sites, in the structure's order.", "Our list of phases has no other structure of this formula, so none was compared.", "r²SCAN puts grey tin, the reference for Sn, about 0.1 eV per atom too far below white tin, the metal (against the real difference in Mehl et al., arXiv:2010.07168). So a metal's formation energy can be about 0.1 eV too high for each Sn atom, as our fit to measured intermetallics also finds, with a wide scatter. That changes its energy above the hull only where elemental Sn is a competing phase."], "values": {"formation_energy_eV_per_atom": -0.947, "energy_above_hull_meV_per_atom": 25, "cohesive_energy_eV_per_atom": 5.13, "band_gap_eV": 0.0, "states_at_fermi_level_per_eV_per_atom": 0.51, "unenhanced_sommerfeld_coefficient_mJ_per_K2_per_mol_of_atoms": 1.21, "density_g_per_cm3": 11.16, "volume_Å3_per_atom": 22.02, "magnetic_order": "none", "formation_energy_with_spin_orbit_eV_per_atom": -0.921, "band_gap_with_spin_orbit_eV": 0.0, "states_at_fermi_level_with_spin_orbit_per_eV_per_atom": 0.52, "dimensions_of_bonding": 3, "is_polar": false, "nearest_neighbours_Å": {"Pt–Sn": 2.6, "Pt–Zn": 2.63, "La–Zn": 3.47}, "neighbours": {"La": "2 Zn at 3.47 Å, 6 Sn (2 at 3.47 and 4 at 3.48 Å) and 8 Pt (4 at 3.49 and 4 at 3.50 Å) [1 more Sn at 4.02 Å]", "Pt1 and Pt2": "4 Sn at 2.66 Å, 4 Pt at 3.23 Å and 4 La at 3.50 Å", "Pt3": "3 Sn (1 at 2.60 and 2 at 2.63 Å), 2 Zn at 2.63 Å and 4 La at 3.49 Å", "Zn": "4 Pt at 2.63 Å, 4 Sn at 3.23 Å and 4 La at 3.47 Å", "Sn1": "4 Pt at 2.63 Å, 4 Zn at 3.23 Å and 4 La at 3.47 Å", "Sn2": "5 Pt (1 at 2.60 and 4 at 2.66 Å) and 4 La at 3.48 Å [1 more La at 4.02 Å]"}, "lowest_mixture_of_other_formulas": [{"formula": "LaPt2Sn2", "space_group": "P2_1/c", "share_of_atoms": 0.375, "formation_energy_eV_per_atom": -0.991, "structure_is_by_analogy": true}, {"formula": "La3Pt4Sn6", "space_group": "P2_1/m", "share_of_atoms": 0.325, "formation_energy_eV_per_atom": -0.992, "structure_is_by_analogy": true}, {"formula": "LaPt3Zn2", "space_group": "P6/mmm", "share_of_atoms": 0.3, "formation_energy_eV_per_atom": -0.927, "structure_is_by_analogy": true}], "energy_above_that_mixture_meV_per_atom": 25}, "structure": {"cell": {"a": 4.572, "c": 10.531}, "sites": [["La", "2g", 0, 0.5, 0.2523], ["Pt", "1a", 0, 0, 0], ["Pt", "1b", 0.5, 0.5, 0], ["Pt", "2g", 0, 0.5, 0.6233], ["Zn", "1c", 0.5, 0.5, 0.5], ["Sn", "1d", 0, 0, 0.5], ["Sn", "2g", 0, 0.5, 0.8703]], "relaxed_in": "r²SCAN", "before_relaxation": {"source": "a calculated one from the Alexandria database", "space_group": "P-4m2", "cell": {"a": 4.592, "c": 10.624}, "sites": [["La", "2g", 0, 0.5, 0.2518], ["Pt", "1a", 0, 0, 0], ["Pt", "1b", 0.5, 0.5, 0], ["Pt", "2g", 0, 0.5, 0.6247], ["Zn", "1c", 0.5, 0.5, 0.5], ["Sn", "1d", 0, 0, 0.5], ["Sn", "2g", 0, 0.5, 0.87]]}}, "notes_on_the_results": {"notes": ["The formation energy is relative to double hcp La, fcc Pt, hcp Zn and grey Sn.", "No lower state came from starting with parallel or opposed spins."]}, "run_times": {"relaxation_and_ground_state": ["The learned potential PET-MAD, first guess at the structure, which DFT may not use (10 atoms): 11 s on 4 vCPUs (AMD EPYC).", "Our DFT code, r²SCAN single point, 9 runs: from 13 s (10 atoms, 144 k-points, light settings) to 51 s (20 atoms, 72 k-points, spin-polarised, light settings) on 4 vCPUs, summing to 4.3 min.", "Our DFT code, r²SCAN single point, 2 runs (20 atoms, 72 k-points, spin-polarised, light settings): 25 to 29 s each on 16 vCPUs (AMD EPYC).", "Our DFT code, r²SCAN relaxation (10 atoms, 192 k-points, 5 steps): 11 s on 16 vCPUs (AMD EPYC).", "Our DFT code, r²SCAN single point with band energies (10 atoms, 196 k-points, bands at 121 k-points): 19 s on 16 vCPUs (AMD EPYC).", "Our DFT code, r²SCAN single point with density of states (10 atoms, 147 k-points, 1,176-point k-mesh for the density of states): 12 s on 16 vCPUs (AMD EPYC).", "Our DFT code, r²SCAN+SOC single point with density of states (10 atoms, 147 k-points, 1,176-point k-mesh for the density of states): 38 s on 16 vCPUs (AMD EPYC).", "Together these used 54 vCPU-minutes."]}}